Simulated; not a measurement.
{"molecule": "AsCl", "what": "The cross section and rate for the ionisation of arsenic monochloride by electrons, with its polarisability, in the gas", "formula": "AsCl", "about": "Each species is calculated as one molecule in vacuum, in its lowest form found. Molecules are chosen to fill series, and some have never been made.", "series": ["The ions of MCl, in the gas", "The ions of AsX, in the gas", "The ions of AsOₙCl, in the gas", "The ions of AsHₙCl, in the gas", "The ions of AsFₙCl, in the gas", "The ions of AsClₙ, in the gas", "The ions of AsClBrₙ, in the gas"], "method": {"structure": "The lowest form found of the neutral, a triplet, from starts that the learned potential OrbMol-v2 proposed. It was relaxed in ωB97X-D3(BJ), in PySCF.", "cross_section": "The binary-encounter-Bethe (BEB) model of Kim and Rudd (Phys. Rev. A 50, 3954), a formula with no fitted constant, on the binding and kinetic energies of Hartree–Fock orbitals from PySCF 2.15.1. Those are in def2-TZVP. The level with the largest share (94%) of the orbital that ωB97X-D3(BJ)'s ion lacks is moved to ωB97M-V's vertical ionisation energy, as is any that lies above that, and the others keep Hartree–Fock's energies, which are often too deep. The rates depend strongly on those levels, so they're rougher than the peak. It's the total over all the ions that a collision gives, but leaves out excitation followed by autoionisation. Orbitals of like energies are listed together. Atoms beyond Ne have that basis uncontracted, and SBKJC core potentials, after Huo and Kim (Chem. Phys. Lett. 319, 576). Ionisation from those cores is left out.", "on_G₀W₀'s_levels": "The same sum, on ωB97X-D3(BJ)'s orbitals in that basis, with their binding energies from PySCF's G₀W₀ (density-fitted, by analytic continuation), and with no level moved. Each estimates a band of the photoelectron spectrum, without spin–orbit coupling, though beyond about 20 eV a real band often breaks up into satellites. Levels that DFT puts deeper than 40 eV only keep DFT's energies, and are marked so. A level's make-up is Löwdin's, in the free atoms' orbitals. Each spin has levels of its own, which only roughly stand for the ion's multiplets.", "dipole_and_polarisability": "ωB97M-V without its VV10 term, in PySCF, with all electrons in x2c-TZVPPall and diffuse functions. The polarisability is the electronic part alone, from the dipole in small static fields."}, "checks_against_measurements": ["On 13 measured peak cross sections of main-group molecules (etchants, CO2 and halides of Si, Ga, Ge and Sn), BEB on Hartree–Fock's levels is off by a mean of 1.54 Å² (20.6%), and it misses the limits that were set beforehand (20% in values, 50% in their differences, and 85% of those with the right sign). Its mean signed error is -9.8%, and its largest is 3.71 Å². Its differences between related molecules are 38% off, and 10 of the 11 that are clearly not zero have the right sign. On those 13, BEB on G₀W₀'s levels is off by 22.7%, and misses the limits too. On 7 more (alcohols, oxides of nitrogen and C2H2), which are too few to judge, the two are off by 12.5% and 20.6%, or 16.1% and 19.5% with a rough value for SiMe4.", "The rates, and the cross sections away from the peak, aren't checked.", "On 240 measured photoelectron bands up to 20 eV, of 50 small closed-shell molecules with no metal (matched in order), G₀W₀ is off by a mean of 0.24 eV (1.6%) and at most 1.0 eV, which passes the limit of 3% that was set beforehand. On 58 measured first bands of closed shells, many with heavy atoms, G₀W₀ is off by a mean of 0.15 eV (1.3%) and at most 0.5 eV, which passes the limit of 3% that was set beforehand. Radicals' aren't checked.", "On 16 measured polarisabilities (of hydrides, halides, three metallocenes and OsO4), ωB97M-V is off by a mean of 0.31 Å³ (3.6%), which passes the limit of 6% that was set beforehand, as do its trends. It had no case like this one, so this counts as unchecked."], "vertical_ionisation_energy_eV": {"ωB97M-V": 9.0, "PBE0-D3(BJ)": 9.11, "r²SCAN-D4": 9.14, "B2GP-PLYP-D3(BJ)": 9.0, "CCSD(T)": 9.04}, "Hartree–Fock_orbitals_[binding_eV,kinetic_eV,electrons]": [[9.7, 17.1, 2, "moved to the ionisation energy"], [12.6, 18.8, 1], [12.8, 21.8, 2], [13.7, 20.3, 3], [18.5, 14.1, 1], [22.3, 12.6, 1], [29.9, 13.6, 2]], "BEB_cross_section_Å²": {"10 eV": 0.243, "12 eV": 0.723, "15 eV": 1.78, "20 eV": 3.61, "30 eV": 5.79, "50 eV": 7.2, "70 eV": 7.24, "100 eV": 6.73, "200 eV": 4.99, "500 eV": 2.77, "1000 eV": 1.64}, "its_peak": {"eV": 60, "Å²": 7.29}, "BEB_rate_coefficient_for_Maxwellian_electrons_m³_per_s": {"kT = 2 eV": {"value": 3.7e-16, "with_the_methods'_highest_and_lowest_ionisation_energies": [3.4e-16, 3.7e-16]}, "kT = 3 eV": {"value": 2.5e-15, "with_the_methods'_highest_and_lowest_ionisation_energies": [2.3e-15, 2.5e-15]}, "kT = 5 eV": {"value": 1.4e-14, "with_the_methods'_highest_and_lowest_ionisation_energies": [1.3e-14, 1.4e-14]}, "kT = 10 eV": {"value": 6.1e-14, "with_the_methods'_highest_and_lowest_ionisation_energies": [6e-14, 6.1e-14]}}, "on_G₀W₀'s_levels": {"G₀W₀_levels_[binding_eV,kinetic_eV,electrons,make-up]": [[9.2, 17.0, 2, "81% As 4p"], [12.3, 21.6, 2, "92% Cl 3p"], [12.6, 19.8, 1, "51% Cl 3p, 26% As 4p"], [12.9, 20.5, 2, "81% Cl 3p"], [13.3, 20.8, 1, "58% Cl 3p, 26% As 4p"], [17.8, 13.6, 1, "66% As 4s, 24% Cl 3p"], [19.4, 13.0, 1, "73% As 4s"], [25.7, 13.6, 2, "82% Cl 3s"]], "BEB_cross_section_Å²": {"10 eV": 0.171, "12 eV": 0.625, "15 eV": 1.84, "20 eV": 3.75, "30 eV": 6.11, "50 eV": 7.59, "70 eV": 7.61, "100 eV": 7.06, "200 eV": 5.22, "500 eV": 2.89, "1000 eV": 1.71}, "its_peak": {"eV": 60, "Å²": 7.68}, "BEB_rate_coefficient_for_Maxwellian_electrons_m³_per_s": {"kT = 2 eV": 3.4e-16, "kT = 3 eV": 2.4e-15, "kT = 5 eV": 1.4e-14, "kT = 10 eV": 6.4e-14}, "agreement": "Its first level, at 9.24 eV, is 2% above ωB97M-V's vertical ionisation energy without its spin–orbit shift. Its peak is 5% above that on Hartree–Fock's levels, and its rate at kT = 3 eV is 2% below theirs."}, "in_ωB97M-V": {"dipole_moment_D": 1.39, "mean_polarisability_Å³": 6.77}, "atoms_in_ωB97X-D3(BJ)_Å": "As 0.000 0.000 0.000; Cl 1.337 -0.509 -1.592", "run_times": ["ωB97X-D3(BJ) relaxations of a neutral species, with its vibrations, and its single points in four functionals and with spin–orbit coupling, and its ions at that structure, its Hartree–Fock orbitals and its dipole in small fields, in PySCF (2 atoms): 93 s on 4 vCPUs (AMD EPYC).", "ωB97X-D3(BJ) single points of a neutral and its cation, with the neutral's Hartree–Fock orbitals and G0W0 levels, in PySCF (2 atoms): 22 s on 4 vCPUs (AMD EPYC)."]}